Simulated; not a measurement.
{"formula": "Pd8Sn2Se", "space_group": "C2/m", "property": "Bader charges", "method": {"name": "r²SCAN, with Bader's analysis of the density", "program": "our DFT code", "known_error": "In our tests on over 100 crystals, our DFT code's and VASP's mean charges of an element differed by 0.01 e in the median, and by about 0.3 e at most, in perchlorates, where our DFT code's match a calculation with all the electrons."}, "notes": ["Sites are numbered by element in the order of the structure's list, and are given only where an element's atoms differ by 0.05 e or more.", "A Bader charge is not an oxidation state: in a salt it's usually smaller, and in an alloy it also counts how the atoms share the space.", "Our own script averages the atoms' charges, and gives any maximum of the density on a bond between two like atoms of a non-metal or metalloid to those atoms.", "Electrons between the atoms, as in an electride, count as an atom's unless the density has a maximum there.", "The values leave out spin–orbit coupling."], "values": {"mean_charges_e": {"Pd": -0.19, "Sn": 0.82, "Se": -0.13}, "charges_of_unlike_sites_e": {"Pd1": -0.18, "Pd2": -0.23, "Pd3": -0.25, "Pd4": -0.1}, "mean_basin_volumes_Å3": {"Pd": 16.8, "Sn": 15.8, "Se": 15.6}}, "structure": {"cell": {"a": 14.903, "b": 4.548, "c": 5.745, "beta": 111.01}, "sites": [["Pd", "4i", 0.1252, 0, 0.4091], ["Pd", "4i", 0.1494, 0, 0.9158], ["Pd", "4i", 0.3083, 0, 0.7755], ["Pd", "4i", 0.4936, 0, 0.241], ["Sn", "4i", 0.3208, 0, 0.3149], ["Se", "2a", 0, 0, 0]], "relaxed_in": "r²SCAN", "starting_structure": "a calculated one from the Alexandria database"}, "ground_state": {"method": "r²SCAN", "program": "our DFT code", "energy_above_hull_meV_per_atom": 62, "magnetic_order": "none"}, "run_times": {"this_property": ["Our DFT code, r²SCAN single point with Bader charges (11 atoms, 540 k-points): 37 s on 16 vCPUs (Intel Xeon)."]}}